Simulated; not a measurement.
{"what": "The passage of one Cu atom through monolayer 1H-WSe₂ with two Se vacancies, one in each face and as close as they can be.", "series": ["Metals through monolayer 1H-WSe₂ with two Se vacancies, one in each face and as close as they can be (the metal changes)", "Cu through openings in monolayer 1H-WSe₂ (the opening changes)", "Cu through sheets with two chalcogen vacancies, one in each face and as close as they can be (the sheet changes)"], "method": "Plane-wave PAW DFT in our DFT code, with a smooth cutoff about 450 eV, Gaussian smearing of 0.01 eV, a dipole correction and a search for lower electronic states at each minimum and top. Structures, and every value that names no other method, are from r²SCAN+rVV10 on Γ alone, at its own lattice constant. The values of HSE06+rVV10, rev-vdW-DF2, RPBE are single points at those structures, and not their own minima or saddles. HSE06's rVV10 has our DFT code's own fitted damping. RPBE has no dispersion. Each value under energies includes the change that r²SCAN+rVV10 gave on a Γ-centred 3×3 k-mesh. The periodic cell is neutral, with one guest, and the sheet free-standing, with no substrate, metal film or field. Energies are static, with no zero-point or thermal terms, and with collinear spin and no spin–orbit coupling.", "search": "The learned potential PET-MAD-S 1.6 proposed the structures: it dropped the atom on up to ten spots of each face (or of one, where they're alike) and put it at 16 random places in the sheet, all within 2.5 Å of the defect's middle, and relaxed 14 ways through, of which 2 had their minima relaxed in DFT. The minima and tops given here were then relaxed in r²SCAN+rVV10, with every atom free and the cell fixed, the tops by a climbing elastic band. The atom was also dropped into the widest channel in r²SCAN+rVV10 itself. The path is the lowest over all those hops, which may be joined through copies by symmetry. Hops that looked far lower than the highest weren't climbed. No path was tried on which the atom stays behind in place of one of the sheet's, so a lower route may exist.", "lab_check": "The barriers are unchecked, as we found no measured one for a metal's passage through a known opening. Against related measurements, mostly on supported sheets or bulk crystals, r²SCAN+rVV10 missed two of our marks. Taking a top under the free atom's energy plus 0.3 eV as passable, it gave 4 of 5 reported outcomes (3 of them inferred with DFT's help), but not the only one that was blocked, Au at bilayer silica. For K on graphene it gave a binding 46% (0.46 eV) stronger, and a height just over 7% lower, than those on graphite, against marks of 25% and 7%. It met our marks on 6 bond lengths in graphene's holes (1.2% off on average; 4 are EXAFS fits of N-doped carbon powders) and on adatoms' sites and magnetism (5 of 6 right, but not Co's site).", "known_errors": "The search can miss a lower path or minimum. A second one, with other random starts and twice the effort, moved 5 of 58 random cases' barriers by over 0.1 eV: one down by 0.4 eV (53%), and four up by 8 to 14%. Another learned potential led DFT to a barrier over 0.1 eV lower in 2 of 27 (by 4 to 5%), and to such a deeper minimum in 1 of 28 (by 7% of its binding). Cells about twice as large moved 10 barriers by 0.05 eV on average (1.5% of their mean, but 45% of the smallest), and their binding energies by up to 7%, though the cases that depend most on the k-mesh weren't among them. In 4 cases VASP, on the same structures, differed by up to 0.02 eV in the barrier (at most 8%) and up to 0.13 eV in the binding energy (29% of that one).", "definitions": "A minimum counts if the guest has pulled none of the sheet's atoms from its place and lies within 3.3 Å of the defect's axis, or else only where no other was found. A landing is the lowest such one that an atom dropped from that side relaxed into, which can lie within the sheet, or at which the proposed paths stopped at over 2.2 Å from the middle on that side, if the way from there has the same top. A barrier is the path's top over that landing, so it leaves out the energy to get away again afterwards. The binding energy is the free atom's and the empty sheet's, less that of the deepest minimum that counts, which needn't lie on the path. A height is over the sheet's middle plane, as that lies about the atom. The solid metal is fcc Cu.", "empty_sheet": {"cell": "W27Se52", "unstrained_lattice_constant_A": 3.299, "faces_are_alike": true, "widest_straight_channel_radius_to_the_nuclei_A": 1.79, "cell_moment_muB": {"r²SCAN+rVV10": 0.0, "HSE06+rVV10": 0.0, "rev-vdW-DF2": 0.0, "RPBE": 0.0}, "highest_filled_and_lowest_empty_level_from_the_upper_vacuum_eV": {"r²SCAN+rVV10": [-5.39, -4.09], "HSE06+rVV10": [-5.62, -3.93]}, "about": "This is the lowest form that was found from starts near the plain cut. One whose atoms have hopped to other sites could be lower.", "largest_move_as_the_opening_relaxed_A": 0.29}, "free_atom_moment_muB": {"r²SCAN+rVV10": 1.0, "HSE06+rVV10": 1.0, "rev-vdW-DF2": 1.0, "RPBE": 1.0}, "energies": {"barrier_from_above_eV": {"r²SCAN+rVV10": 2.35, "HSE06+rVV10": 2.86, "rev-vdW-DF2": 2.45, "RPBE": 2.75}, "binding_energy_eV": {"r²SCAN+rVV10": 2.94, "HSE06+rVV10": 2.68, "rev-vdW-DF2": 2.51, "RPBE": 1.9}, "top_over_the_free_atom_eV": {"r²SCAN+rVV10": -0.59, "HSE06+rVV10": 0.18, "rev-vdW-DF2": -0.06, "RPBE": 0.85}, "deepest_minimum_over_the_solid_metal_eV": {"r²SCAN+rVV10": 1.2}, "top_over_the_solid_metal_eV": {"r²SCAN+rVV10": 3.55}, "deepest_minimum_over_an_adatom_on_the_perfect_sheet_eV": {"r²SCAN+rVV10": -1.61, "HSE06+rVV10": -1.77, "rev-vdW-DF2": -1.52, "RPBE": -1.45}, "top_over_an_adatom_on_the_perfect_sheet_eV": {"r²SCAN+rVV10": 0.74, "HSE06+rVV10": 1.09, "rev-vdW-DF2": 0.93, "RPBE": 1.3}}, "agreement": {"barrier_from_above": "The 4 functionals span 0.51 eV (22% of r²SCAN+rVV10's value), and agree on the sign.", "binding_energy": "The 4 functionals span 1.04 eV (35% of r²SCAN+rVV10's value), and agree on the sign.", "top_over_the_free_atom": "The 4 functionals span 1.44 eV (244% of r²SCAN+rVV10's value), and differ in sign."}, "rates": {"about": "log₁₀ of the passages a second of an atom at the upper landing, by Arrhenius's law with an assumed, and not calculated, attempt frequency of 10¹³ per second. It leaves out getting away on the far side, and the atom's leaving by easier ways.", "at_100_C": {"r²SCAN+rVV10": -18.7, "HSE06+rVV10": -25.6, "rev-vdW-DF2": -20.1, "RPBE": -24.1, "spread_in_decades": 6.9}, "at_400_C": {"r²SCAN+rVV10": -4.6, "HSE06+rVV10": -8.4, "rev-vdW-DF2": -5.3, "RPBE": -7.6, "spread_in_decades": 3.8}}, "landing_from_above": {"height_A": 1.95, "nearest_neighbours_A": {"W": [2.56, 2.58, 2.58]}, "guest_hirshfeld_moment_muB": 0.07, "guest_bader_charge_e": 0.08, "largest_move_of_a_sheet_atom_A": 0.13, "cell_moment_muB": {"r²SCAN+rVV10": 1.0, "HSE06+rVV10": 1.0, "rev-vdW-DF2": 1.0, "RPBE": 1.0}, "highest_filled_and_lowest_empty_level_from_the_upper_vacuum_eV": {"r²SCAN+rVV10": [-4.5, -4.09], "HSE06+rVV10": [-4.79, -3.94]}}, "top_of_the_path": {"height_A": 0.0, "nearest_neighbours_A": {"W": [2.22, 2.25, 2.25]}, "guest_hirshfeld_moment_muB": 0.04, "guest_bader_charge_e": -0.59, "sheet_bonds_opened": ["W–W from 2.80 to 4.04 Å", "W–W from 2.80 to 3.51 Å", "W–W from 2.81 to 4.02 Å"], "largest_move_of_a_sheet_atom_A": 0.8, "cell_moment_muB": {"r²SCAN+rVV10": 1.0, "HSE06+rVV10": 1.0, "rev-vdW-DF2": 1.0, "RPBE": 1.0}, "highest_filled_and_lowest_empty_level_from_the_upper_vacuum_eV": {"r²SCAN+rVV10": [-4.93, -4.34], "HSE06+rVV10": [-5.24, -4.15]}, "energy_of_bending_the_sheet_alone_eV": 3.73}, "path": {"about": "From above to below, in r²SCAN+rVV10, without the finer mesh. Energies count from the landing from above, and the images' include the smearing's entropy.", "steps": [{"minimum_eV": 0.0, "height_A": 1.95, "nearest_neighbours_A": {"W": [2.56, 2.58, 2.58]}}, {"hop": "climbed", "top_eV": 2.38, "images_height_A": [1.95, 1.53, 0.89, 0.0, -0.57, -1.3, -1.72, -1.95], "images_eV": [0.0, 0.73, 1.97, 2.38, 2.26, 1.26, 0.3, 0.0], "images_cell_moment_muB": [1.0, 1.0, 1.0, 1.0, 1.0, 1.0, 1.0, 1.0]}, {"minimum_eV": 0.0, "height_A": -1.95, "nearest_neighbours_A": {"W": [2.56, 2.58, 2.58]}}], "crosses_this_far_from_the_axis_A": 0.2, "higher_paths_tops_eV": [3.1]}, "structures": {"about": "Cartesian positions in Å, from r²SCAN+rVV10, of the guest and of 24 of the sheet's atoms about its way.", "cell": [[14.846, 8.572, 0.0], [-14.846, 8.572, 0.0], [0.0, 0.0, 17.0]], "empty": ["W 3.25 -1.87 0.00", "W 1.40 0.81 0.00", "Se 3.16 0.02 1.65", "Se 3.16 0.02 -1.65", "W 4.89 0.95 0.00", "W -1.40 0.81 0.00", "W -3.27 3.76 0.00", "Se -1.59 2.73 1.65", "Se -1.59 2.73 -1.65", "W 0.00 3.75 0.00", "Se 1.59 2.73 1.65", "Se 1.59 2.73 -1.65", "W 3.27 3.76 0.00", "W -1.62 -4.71 0.00", "W -3.25 -1.87 0.00", "Se -1.56 -2.74 1.65", "Se -1.56 -2.74 -1.65", "W 1.62 -4.71 0.00", "W 0.00 -1.62 0.00", "Se 1.56 -2.74 1.65", "Se 1.56 -2.74 -1.65", "W -4.89 0.95 0.00", "Se -3.16 0.02 1.65", "Se -3.16 0.02 -1.65"], "landing_from_above": ["Cu 0.00 0.06 1.96", "W 3.28 -1.87 0.01", "W 1.53 0.78 0.01", "Se 3.24 0.01 1.68", "Se 3.22 0.00 -1.67", "W 4.92 0.95 0.00", "W -1.53 0.79 0.01", "W -3.28 3.76 0.00", "Se -1.61 2.74 1.66", "Se -1.61 2.73 -1.65", "W 0.00 3.74 0.01", "Se 1.61 2.74 1.66", "Se 1.60 2.73 -1.65", "W 3.28 3.76 0.00", "W -1.63 -4.70 0.00", "W -3.28 -1.87 0.01", "Se -1.59 -2.75 1.66", "Se -1.58 -2.73 -1.64", "W 1.63 -4.70 0.00", "W 0.00 -1.61 0.02", "Se 1.59 -2.75 1.67", "Se 1.58 -2.73 -1.65", "W -4.92 0.95 0.00", "Se -3.24 0.01 1.68", "Se -3.23 0.00 -1.67"], "top_of_the_path": ["Cu -0.17 0.11 0.00", "W 3.30 -1.90 0.00", "W 1.93 0.92 0.00", "Se 3.37 -0.05 1.74", "Se 3.37 -0.05 -1.74", "W 4.99 0.91 0.00", "W -2.10 1.21 0.00", "W -3.31 3.90 0.00", "Se -1.71 2.93 1.74", "Se -1.71 2.93 -1.74", "W -0.04 3.71 0.00", "Se 1.64 2.78 1.67", "Se 1.64 2.78 -1.67", "W 3.27 3.80 0.00", "W -1.66 -4.73 0.00", "W -3.24 -1.82 0.00", "Se -1.59 -2.80 1.67", "Se -1.59 -2.80 -1.67", "W 1.71 -4.77 0.00", "W 0.16 -2.12 0.00", "Se 1.72 -2.89 1.73", "Se 1.72 -2.89 -1.73", "W -5.03 0.92 0.00", "Se -3.40 0.01 1.74", "Se -3.40 0.01 -1.74"]}, "run_times": ["relaxation with r²SCAN+rVV10 in our DFT code (3 atoms): 8 s on 8 vCPUs (AMD EPYC).", "starting structures, relaxed by the learned potential PET-MAD-S 1.6 (79 atoms): 44 s on 4 vCPUs (AMD EPYC).", "r²SCAN+rVV10 relaxations in our DFT code, with searches for lower electronic states, 17 runs (79 to 80 atoms): 139 to 345 s each on 16 vCPUs (AMD EPYC).", "a search for resting places and paths, by the learned potential PET-MAD-S 1.6 (80 atoms): 565 s on 8 vCPUs (Intel Xeon).", "r²SCAN+rVV10 climbing elastic band in our DFT code, with a search for lower electronic states at its top, 2 runs (80 atoms): 1,428 to 2,130 s each on 16 vCPUs (AMD EPYC, Intel Xeon).", "single points in our DFT code, with searches for lower electronic states, by r²SCAN+rVV10, rev-vdW-DF2, RPBE, 4 runs (1 to 80 atoms): 31 to 722 s each on 16 vCPUs (AMD EPYC).", "HSE06+rVV10 single point in our DFT code, started from r²SCAN+rVV10's, with searches for lower electronic states, 4 runs (1 to 80 atoms): 22 to 47 s each on one H200.", "single points in our DFT code, with searches for lower electronic states, by r²SCAN+rVV10 (79 atoms): 240 s on 16 vCPUs (AMD EPYC).", "r²SCAN+rVV10 relaxation of the solid metal in our DFT code (1 atoms): 8 s on 8 vCPUs (AMD EPYC)."]}